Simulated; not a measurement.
{"formula": "CuV2(P2O7)2", "space_group": "P2_1/c", "property": "relaxed structure and formation energy", "method": {"name": "r²SCAN+U (U = 1 eV on V)", "program": "dft", "known_error": "On oxides and halides with a U in our tests, it missed measured formation enthalpies by 0.03 eV per atom and volumes by 1% on average. Its competing phases and elements may have used any of our builds. Put on one zero, their energies agreed within 0.13 meV per atom in nine of ten, but about one magnetic run in fifty ended in another state."}, "notes": ["A learned potential took the relaxation's first steps, and DFT finished it. No distortion of lower symmetry was looked for, except any that an order of spins or orbitals brings, so the crystal may be unstable against one.", "The hull is built from a list of measured and predicted phases of these elements, in the same method. Most of those were relaxed by a learned potential and then loosely by DFT, which in a few left the potential's cell as it was.", "The energies of the metals with a U, and of O₂, F₂ and Cl₂, each have a shift that is fitted to measured formation enthalpies.", "A label such as P1 counts that element's sites, in the structure's order.", "The formation energy is relative to fcc Cu, V's fitted energy, black P (measured enthalpies usually start from red P or else from white P, which lies higher) and O₂'s fitted energy.", "Our list of phases has no other structure of this formula, so none was compared.", "r²SCAN binds monovalent Cu in oxides too weakly against divalent Cu and the metal, by about 0.1 eV for each Cu atom in our test against measurement. So it makes Cu₂O unstable against CuO and Cu, though the real one is stable.", "r²SCAN+U can choose the wrong magnetic order, or give one to a crystal that really has none."], "caution": "Some of these results are doubtful; see the notes after them.", "structure": {"cell": {"a": 6.604, "b": 5.197, "c": 16.88, "beta": 111.15}, "sites": [["Cu", "2a", 0, 0, 0], ["V", "4e", 0.21, 0.2491, 0.8836], ["P", "4e", 0.1164, 0.2523, 0.6697], ["P", "4e", 0.4532, 0.232, 0.5964], ["O", "4e", 0.0132, 0.5309, 0.8828], ["O", "4e", 0.0359, -0.0067, 0.1185], ["O", "4e", 0.1251, 0.2198, 0.258], ["O", "4e", 0.2584, 0.2023, 0.0145], ["O", "4e", 0.3595, 0.2261, 0.6717], ["O", "4e", 0.375, 0.5643, 0.3817], ["O", "4e", 0.465, 0.035, 0.4092]], "relaxed_in": "r²SCAN+U (U = 1 eV on V)", "before_relaxation": {"source": "a guess, made by putting other elements into another crystal's structure, and relaxing or resizing it with learned potentials", "space_group": "P2_1/c", "cell": {"a": 6.698, "b": 5.261, "c": 17.003, "beta": 110.86}, "sites": [["Cu", "2a", 0, 0, 0], ["V", "4e", 0.2146, 0.2466, 0.8827], ["P", "4e", 0.1117, 0.2475, 0.6686], ["P", "4e", 0.449, 0.2366, 0.5933], ["O", "4e", 0.0165, 0.5236, 0.8784], ["O", "4e", 0.0194, 0.006, 0.1176], ["O", "4e", 0.1364, 0.2263, 0.2581], ["O", "4e", 0.2598, 0.2077, 0.0109], ["O", "4e", 0.345, 0.228, 0.6641], ["O", "4e", 0.3884, 0.5536, 0.3846], ["O", "4e", 0.455, 0.0206, 0.4078]]}}, "values": {"formation_energy_eV_per_atom": -2.378, "energy_above_hull_meV_per_atom": 0, "band_gap_eV": 0.55, "gap_is_direct": false, "least_direct_gap_eV": 0.6, "density_g_per_cm3": 3.15, "volume_Å3_per_atom": 12.87, "magnetic_order": "ferrimagnetic", "kind_of_order_is_decided_in_this_method": true, "net_moment_μB_per_formula_unit": 3.0, "dimensions_of_bonding": 3, "is_polar": false, "nearest_neighbours_Å": {"P–O": 1.48, "Cu–O": 1.93, "V–O": 1.94}, "neighbours": {"Cu": "4 O (2 at 1.93 and 2 at 1.94 Å) [CuO₄ square, angles 84 to 96°]", "V": "6 O at 1.94 to 2.13 Å [VO₆ octahedron, angles 77 to 97°]", "P1 and P2": "4 O at 1.48 to 1.60 Å", "O1, O3, O6 and O7": "1 P at 1.48 to 1.51 Å and 1 V at 1.94 to 1.99 Å (P–O–V 144 to 163°)", "O2 and O4": "1 P at 1.55 to 1.56 Å, 1 Cu at 1.93 to 1.94 Å and 1 V at 2.05 to 2.13 Å", "O5": "2 P at 1.60 Å (131° apart)"}, "shortest_distances_of_other_pairs_Å": {"Cu–V": 3.07}, "lowest_mixture_of_other_formulas": [{"formula": "VPO4", "space_group": "Cmcm", "share_of_atoms": 0.429, "formation_energy_eV_per_atom": -2.574, "structure_is_from": "the Materials Project"}, {"formula": "VP3O9", "space_group": "Cc", "share_of_atoms": 0.309, "formation_energy_eV_per_atom": -2.471, "structure_is_from": "the Materials Project"}, {"formula": "Cu2P2O7", "space_group": "C2/c", "share_of_atoms": 0.262, "formation_energy_eV_per_atom": -1.905, "structure_is_from": "the Materials Project"}], "energy_above_that_mixture_meV_per_atom": -11}, "notes_on_the_results": {"notes": ["Through its 4 O, Cu shares edges with 2 V, and corners with 4 P. Through its 6 O, V shares an edge with 1 Cu, and corners with 6 P. Through its 4 O, each P shares corners with 1 Cu, 3 V and 1 P (P–O–P 131°).", "The relaxed crystal is itself among the listed phases, one built by analogy with a form of CuFe₂P₄O₁₄.", "Occupations of the d shells' natural orbitals, out of 1 for each spin, with U = 1 eV on V: V, majority 0.98 × 2, 0.24, 0.18, 0.14 and minority 0.20, 0.17, 0.10, 0.07, 0.06.", "The electrons with a U may settle in several states, and this is the lowest that a search found in this cell.", "The band gap is indirect, from Γ to a point near k = (0.22, 0.28, −0.01). Both edges of the gap belong to the majority spin. The least direct gap within one spin lies at a point near k = (0.33, 0.07, −0.22). Here k is in the reciprocal axes of the conventional cell.", "The crystal has moments on Cu, which has no U, and in our tests on such compounds the gap in r²SCAN+U was typically a third of HSE06's."]}, "run_times": {"relaxation_and_ground_state": ["The learned potential PET-OMat, first guess at the structure, which DFT may not use (42 atoms): 10 s on 4 vCPUs (AMD EPYC).", "r²SCAN+U single point, 33 runs: from 10 s (42 atoms, 12 k-points, spin-polarised, light settings) to 5.5 min (84 atoms, 40 k-points, spin-polarised) on 16 vCPUs, summing to 26 min.", "r²SCAN+U search for the lowest filling of the orbitals, 2 runs (42 atoms, 9 k-points, spin-polarised, light settings): 81 s to 11 min each on 4 vCPUs (Intel Xeon).", "r²SCAN+U relaxation, 4 runs (spin-polarised): from 47 s (42 atoms, 40 k-points, 8 steps) to 7.9 min (84 atoms, 24 k-points, 5 steps) on 16 vCPUs, summing to 12 min.", "r²SCAN+U single point with band energies, 2 runs (42 atoms, 80 k-points, spin-polarised): 55 s (bands at 71 k-points) and 2.3 min (bands at 102 k-points) on 16 vCPUs.", "Together these used 12 vCPU-hours."]}}